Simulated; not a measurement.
{"formula": "RaPb3Se4", "space_group": "Cmmm", "property": "orbital make-up of the electronic states", "method": {"name": "r²SCAN+rVV10, with Löwdin's projections of the states", "program": "our DFT code", "known_error": "In our tests on 61 crystals, our DFT code and VASP agreed within 0.05 eV on a centre and 1 point on a share nine times in ten, but another choice of orbitals often changes a share by 10 to 60% of itself, and typically moves a centre by 0.1 eV, or by 0.3 for an early metal's d and 0.7 for a metal's p."}, "notes": ["Our DFT code projects the states on free atoms' orbitals, made orthogonal by Löwdin's method, and our own script averages over energy, so counts and shares are approximate.", "A shell's centre is the mean energy of the middle 80% of its filled states, over all its element's atoms, and its marks are the means around their 10% and 90% points. Its count includes its share of the bonds, so a formally empty shell has one too.", "Energies are from the valence-band top, and states are counted down to −17 eV. A shell may have gaps between its marks, so its centre is a mean and needn't be a level. Weight in a distant band can pull a mark far out, and the centre too.", "The shares of the highest filled and the lowest empty state are means over any states that are degenerate with them. Those within 0.3 eV can differ, since a flatter band nearby can outweigh that state.", "The rest of the states lies in shells that aren't named, such as most elements' outer s, or in no orbital, as between the atoms. Most metals' empty p shells aren't projected on, so their neighbours' counts and shares take in part of that weight.", "The empty d shell of Ra is projected on for the shares, and not for the counts.", "The d shell of Ra is wide enough to take in part of the neighbours' states, so its weight in the filled states can be too high.", "These states are calculated without spin–orbit coupling, which would split Pb 6p and Se 4p, and could mix or swap the make-up of the band edges.", "The remaining notes are on the crystal's structure and ground state.", "Nearly all the compounds of Ra from which the hull is built are copies of like elements' compounds, so a missing competing phase is likelier than usual.", "The ground state's two gaps alone don't show whether spin–orbit coupling has inverted the bands.", "Without spin–orbit coupling, the gap in r²SCAN+rVV10 of a compound of Pb, Bi or Po can be far wider than the real one, as it is in PbTe and Bi₂Te₃.", "With spin–orbit coupling a gap in r²SCAN+rVV10 is usually too narrow, unless the bands are inverted, so it needn't be nearer the real one than the gap without."], "structure": {"cell": {"a": 8.944, "b": 12.615, "c": 4.463}, "sites": [["Ra", "2a", 0, 0, 0], ["Pb", "2b", 0.5, 0, 0], ["Pb", "4f", 0.25, 0.25, 0.5], ["Se", "4h", 0.2654, 0, 0.5], ["Se", "4i", 0, 0.2576, 0]], "relaxed_in": "r²SCAN+rVV10", "starting_structure": "a guess, made by putting other elements into another crystal's structure, with its cell estimated from like compounds, by learned potentials and a fit to DFT's volumes"}, "values": {"filled_shells": {"Pb 6s": {"electrons_per_atom": 2.0, "centre_eV": -7.19, "lower_mark_eV": -8.9, "upper_mark_eV": -1.8}, "Pb 6p": {"electrons_per_atom": 1.6, "centre_eV": null, "lower_mark_eV": null, "upper_mark_eV": -1.3}, "Se 4p": {"electrons_per_atom": 4.8, "centre_eV": -1.78, "lower_mark_eV": -4.3, "upper_mark_eV": -0.5}}, "shares_within_0.3_eV_of_the_valence_band_top_percent": {"Se 4p": 73, "Pb 6s": 17, "Ra 6d": 4, "Pb 6p": 2, "the rest": 4}, "shares_within_0.3_eV_of_the_conduction_band_bottom_percent": {"Pb 6p": 76, "Se 4p": 6, "Pb 6s": 1, "the rest": 17}, "shares_of_the_highest_filled_state_percent": {"Se 4p": 78, "Pb 6s": 17, "the rest": 5}, "shares_of_the_lowest_empty_state_percent": {"Pb 6p": 81, "the rest": 19}}, "ground_state": {"method": "r²SCAN+rVV10", "program": "our DFT code", "energy_above_hull_meV_per_atom": 35, "magnetic_order": "none"}, "notes_on_the_results": {"notes": ["Part of Pb 6p lies far down, among the s bands, which pull its lower mark down to −11.4 eV, and can pull its centre too, which comes out at −3.29 eV, so neither is given as a value."]}, "run_times": {"this_property": ["Our DFT code, r²SCAN+rVV10 single point with density of states, 2 runs (8 atoms, 96 k-points, 832-point k-mesh for the density of states): 14 to 35 s each on 16 vCPUs.", "Of these, the runs added for the analysis of the shells (methods run: r²SCAN+rVV10) used 9.3 vCPU-minutes.", "Of these, the runs added for the analysis of the band edges (methods run: r²SCAN+rVV10) used 3.7 vCPU-minutes.", "A calculation may also rest on runs that weren't added for it."]}}